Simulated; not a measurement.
{"formula": "Zr3Ru2Rh", "space_group": "P4/mmm", "property": "plasma frequency and Fermi velocity", "method": {"name": "r²SCAN", "program": "The DFT code and BoltzTraP2 26.3.1", "known_error": "In our tests on 28 metals, its plasma frequencies missed the measured ones by 13% in the median and were mostly too high, most of all in the magnets Fe and FeSn, at 1.7 and 2.6 times the measured."}, "notes": ["BoltzTraP2 interpolated the bands from 1200 irreducible k-points. The sums over the Fermi surface are at 300 K, without spin–orbit coupling. The plasma frequency is Drude's, unscreened. All electrons are taken to have one mean free path λ, which isn't calculated. Correlations that make electrons heavier are left out."], "values": {"plasma_frequency_eV": 4.42, "rms_fermi_velocity_1e5_m_per_s": 5.27, "resistivity_times_mean_free_path_1e-16_ohm_m2": 14.2, "lowest_plasma_frequency_eV": 4.33, "highest_plasma_frequency_eV": 4.46, "resistivity_times_mean_free_path_along_best_axis_1e-16_ohm_m2": 14.0, "resistivity_times_mean_free_path_along_worst_axis_1e-16_ohm_m2": 14.8}, "structure": {"cell": {"a": 3.275, "c": 9.741}, "sites": [["Zr", "1a", 0, 0, 0], ["Zr", "2g", 0, 0, 0.3322], ["Ru", "2h", 0.5, 0.5, 0.168], ["Rh", "1d", 0.5, 0.5, 0.5]], "relaxed_in": "r²SCAN", "starting_structure": "a calculated one from the Alexandria database"}, "ground_state": {"method": "r²SCAN", "program": "dft", "energy_above_hull_meV_per_atom": 26, "magnetic_order": "none"}, "notes_on_the_results": {"notes": ["The plasma frequency is 4.46 eV in the ab plane and 4.33 along c, with a root mean square of 4.42. On their own k-mesh, these sums have 0.47 states per eV and atom at the Fermi level.", "The resistivity times λ is 14.0 × 10⁻¹⁶ Ω m² in the ab plane and 14.8 along c, with a harmonic mean of 14.2."]}, "run_times": {"this_property": ["r²SCAN single point with band energies, 5 runs (6 atoms, 432 k-points): from 15 s (bands at 84 k-points) to 25 s (bands at 320 k-points) on 4 vCPUs (AMD EPYC), summing to 1.7 min.", "r²SCAN single point with band energies, 2 runs (6 atoms, 432 k-points): 9 s (bands at 462 k-points) and 13 s (bands at 1,200 k-points) on 16 vCPUs (AMD EPYC).", "BoltzTraP2, band interpolation and Boltzmann transport, 4 runs (6 atoms, 7 bands): from 6 s (192 irreducible k-points) to 13 s (1,200 irreducible k-points) on 4 vCPUs (Intel Xeon), summing to 36 s.", "Together these used 15 vCPU-minutes."]}}